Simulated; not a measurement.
{"material": "amorphous SiO₂/largely crystalline HfO₂ with an oxide layer of 75% Al and 25% Ge", "family": "dipole layers between amorphous silica and largely crystalline hafnia", "design": {"dopant": "Ge", "codopant": "Al", "share": 75}, "added_cations_1e14_per_cm2": {"Al": 5.44, "Ge": 1.81}, "method": "Learned potentials made this structure. NEP89 quenched the two films, and PET-MAD relaxed them, and then, with every mass set to 25 u, melted the middle of the stack at 5000 K, held it at 3200 K for 4.5 ps, cooled it to 1400 K in 9 ps and then to 100 K, and relaxed it. r²SCAN at 500 eV (PAW, Γ point, dipole correction) then relaxed it for up to 12 steps, towards 0.12 eV/Å. Atoms tagged 0 stayed where the potentials put them, and those tagged 2 moved as one body. The undoped stacks' and crystalline oxides' values were calculated beforehand in the DFT code, with the same PAW files. A threshold shift is the vacuum step of a blank, which is the same stack with a layer of HfO₂, less this stack's.", "check_against_measurements": "This method missed its check: for six elements, differences between mean shifts were 0.32 V off, where 0.25 was allowed and predicting no change gives 0.44. That supports a large change's direction, and not its size. The other quantities are unchecked. Measured with Al alone, in other stacks: +40 mV for each 10¹⁴/cm² (Suarez-Segovia et al., IEEE Electron Device Letters), and +0.12 V for 0.56 nm of its oxide (Zheng et al., IEEE Transactions on Electron Devices, 2022). No measured shift was compared for Ge.", "limits": "There is no silicon channel, gate metal or fixed charge, and the layer was put at the interface by hand. The potentials have no explicit long-range electrostatics. PET-MAD's energies favour large dipoles more than r²SCAN's do, so it probably exaggerates differences between layers. The slab's free faces can set its gap. The melt's height is fixed by an assumed volume for each oxide, which the added thickness mostly repeats.", "note": "This is one small glass. Its step scatters from glass to glass by 0.6 to 1.2 V, depending on the layer, so only the mean of many is a prediction. A state's shares are as the DFT code divides it among the atoms, and another division would give other shares.", "zero_of_the_shifts": "The blank only adds HfO₂ to HfO₂, which should shift nothing, yet its vacuum step lies 0.26 ± 0.05 V from that of the stack with no layer, for an unknown cause. So the zero of these shifts is unsure by about that much, and those from the blank were mostly more negative than the measured ones.", "threshold_shift_of_all_cells_V": {"mean": 0.224, "standard_error": 0.083, "cells": 125, "mean_from_the_stack_with_no_layer": 0.476}, "r2SCAN": {"vacuum_step_hafnia_less_silica_eV": -1.83, "slab_gap_eV": 3.998, "highest_filled_state_shares": {"O": 0.96, "Si": 0.02, "Hf": 0.01, "Al": 0.0, "Ge": 0.0}, "lowest_empty_state_shares": {"O": 0.4, "Si": 0.0, "Hf": 0.6, "Al": 0.0, "Ge": 0.0}, "threshold_shift_V": 0.413, "largest_force_left_eV_per_angstrom": 0.141, "dopants": {"Al": {"effective_coordination_number": 4.31, "oxygen_bond_angstrom": 1.802, "share_of_its_oxygens_on_Si": 0.27, "share_of_its_oxygens_on_Hf": 0.77}, "Ge": {"effective_coordination_number": 4.22, "oxygen_bond_angstrom": 1.782, "share_of_its_oxygens_on_Si": 0.44, "share_of_its_oxygens_on_Hf": 0.67}}, "Si_O_Si_bridges": 39, "oxygens_on_one_Si": 18, "O_O_bonds": 0}, "structure_from_the_learned_potentials": {"cell_angstrom": [10.5, 10.5, 29.0], "elements": "O O O O O O Si O O O O O Si Si O O Si O O Si O O Si Si O O O Si O Si Si O O O O O Si O O O Si O O Si Si Si O Si Si Si Si Si O O Si Si O O O O O Si O O Si O O O O O O O Hf O Hf Hf O Hf Hf Hf O Hf O O O O O O O Hf Hf O Hf Hf O O O O Hf O O O Hf O O O O Hf O O O O O Hf O O O Hf Hf Hf O Hf O O O Hf Hf O O O O O O O O O O Hf Hf O O O Hf O O Al Al Al Al O Al O O O Ge O Al O O O O Ge O O O", "tags": "110111010000111101000011111101010110011010100010111110011111100110000001211121212222122121212111212211212112111221112111122221221122122221211122111111111111111111111", "positions_angstrom": [[8.369, 4.42, 11.435], [4.238, 2.326, 10.359], [5.738, 10.232, 6.494], [4.839, 1.319, 12.762], [4.19, 3.861, 12.695], [4.078, 10.246, 10.738], [6.43, 6.566, 7.722], [0.889, 5.697, 12.186], [1.25, 0.537, 7.607], [0.655, 1.933, 5.487], [3.642, 8.702, 6.932], [6.142, 5.999, 9.244], [3.781, 2.532, 16.49], [5.247, 6.996, 10.158], [10.048, 1.318, 9.265], [4.963, 8.979, 12.772], [0.728, 7.141, 8.123], [1.376, 3.112, 12.928], [9.621, 7.134, 5.576], [8.644, 1.46, 8.461], [10.139, 5.967, 7.881], [3.02, 0.403, 5.814], [4.816, 2.64, 11.843], [7.768, 0.524, 12.687], [8.166, 8.243, 15.225], [8.964, 9.986, 12.932], [0.107, 8.299, 12.016], [0.699, 4.538, 13.369], [0.461, 9.756, 5.381], [7.812, 6.716, 15.005], [0.999, 1.764, 8.644], [4.892, 6.408, 11.628], [2.16, 6.698, 7.471], [0.915, 7.152, 9.78], [6.252, 3.15, 11.383], [4.944, 6.432, 7.008], [1.363, 0.512, 5.99], [7.86, 2.514, 9.442], [0.215, 1.773, 14.843], [7.773, 0.113, 8.235], [3.602, 0.976, 9.796], [8.379, 9.39, 6.065], [1.499, 4.256, 19.664], [7.14, 9.61, 7.122], [4.124, 10.233, 6.871], [3.674, 7.267, 7.643], [6.772, 0.026, 11.497], [10.28, 2.947, 6.471], [1.071, 7.147, 11.414], [0.006, 9.549, 13.042], [1.344, 1.646, 13.698], [7.766, 2.957, 11.0], [1.106, 5.061, 14.864], [0.056, 8.493, 7.528], [9.87, 8.713, 6.075], [5.46, 9.635, 11.316], [0.959, 0.342, 12.749], [2.535, 7.752, 11.808], [6.98, 0.449, 14.123], [3.968, 6.508, 14.168], [8.396, 1.887, 12.075], [9.252, 5.818, 6.524], [8.962, 2.128, 7.009], [5.987, 8.406, 10.42], [8.244, 4.741, 13.039], [9.746, 4.379, 5.88], [3.961, 7.389, 9.238], [6.796, 8.162, 7.785], [7.65, 5.815, 6.93], [4.055, 0.388, 8.365], [0.745, 3.134, 7.787], [2.06, 1.489, 9.794], [5.237, 6.741, 22.088], [3.442, 5.175, 18.405], [5.284, 0.684, 18.284], [8.528, 0.598, 18.312], [5.236, 2.857, 23.562], [4.588, 7.821, 15.82], [3.486, 4.153, 23.192], [4.441, 0.181, 14.372], [1.737, 2.857, 23.564], [6.988, 9.404, 23.189], [10.487, 0.374, 21.803], [6.987, 2.903, 21.607], [8.797, 9.564, 19.63], [5.239, 8.109, 23.56], [5.236, 0.049, 23.614], [3.398, 8.972, 14.786], [3.485, 2.902, 21.607], [10.439, 8.295, 19.449], [3.487, 9.403, 23.189], [1.232, 0.089, 16.697], [6.984, 4.153, 23.192], [8.386, 5.886, 18.125], [5.321, 1.733, 20.018], [4.455, 2.692, 17.988], [3.487, 0.375, 21.8], [9.626, 4.204, 13.654], [8.735, 6.739, 22.09], [10.49, 8.154, 21.603], [8.693, 1.824, 19.992], [7.065, 1.961, 17.992], [10.487, 9.401, 23.191], [1.897, 1.768, 19.85], [3.488, 5.626, 21.802], [6.206, 6.416, 15.293], [4.668, 1.181, 16.164], [1.736, 6.739, 22.087], [8.787, 5.781, 16.04], [2.776, 1.328, 14.387], [6.952, 4.114, 13.804], [8.737, 8.108, 23.561], [8.736, 0.05, 23.619], [6.876, 3.26, 19.532], [7.093, 7.343, 17.9], [5.234, 9.578, 19.74], [10.488, 2.901, 21.61], [5.112, 4.738, 14.172], [10.385, 3.056, 19.41], [3.392, 3.324, 19.585], [10.257, 3.46, 17.091], [5.238, 1.49, 22.089], [3.488, 8.152, 21.605], [1.736, 5.299, 23.615], [5.236, 5.299, 23.616], [6.938, 8.487, 19.475], [1.737, 1.489, 22.091], [8.738, 2.858, 23.564], [8.913, 0.033, 16.284], [5.145, 4.295, 20.103], [8.733, 5.299, 23.618], [6.985, 5.625, 21.802], [1.752, 7.065, 19.828], [6.99, 8.154, 21.604], [1.736, 8.108, 23.558], [6.989, 0.377, 21.802], [1.738, 0.048, 23.617], [3.47, 8.644, 19.415], [10.486, 4.153, 23.193], [1.495, 9.555, 19.504], [5.232, 7.045, 19.921], [0.0, 1.332, 18.249], [8.739, 1.49, 22.093], [10.484, 5.625, 21.804], [3.858, 7.727, 17.661], [10.476, 4.988, 16.191], [7.459, 9.804, 15.414], [0.594, 1.955, 16.508], [1.775, 5.704, 18.704], [3.417, 10.448, 18.312], [1.729, 0.508, 18.48], [0.33, 5.88, 17.724], [8.76, 4.272, 19.388], [6.597, 4.89, 18.204], [10.45, 9.535, 16.142], [4.23, 3.789, 15.606], [5.099, 5.619, 18.898], [8.807, 6.966, 19.861], [2.245, 2.423, 16.997], [6.889, 9.956, 17.957], [8.152, 6.323, 13.455], [3.948, 7.477, 12.716], [0.289, 8.964, 14.553], [5.749, 9.386, 15.668], [10.207, 8.441, 17.479]]}, "structure_after_r2SCAN": {"cell_angstrom": [10.5, 10.5, 29.0], "elements": "O O O O O O Si O O O O O Si Si O O Si O O Si O O Si Si O O O Si O Si Si O O O O O Si O O O Si O O Si Si Si O Si Si Si Si Si O O Si Si O O O O O Si O O Si O O O O O O O Hf O Hf Hf O Hf Hf Hf O Hf O O O O O O O Hf Hf O Hf Hf O O O O Hf O O O Hf O O O O Hf O O O O O Hf O O O Hf Hf Hf O Hf O O O Hf Hf O O O O O O O O O O Hf Hf O O O Hf O O Al Al Al Al O Al O O O Ge O Al O O O O Ge O O O", "tags": "110111010000111101000011111101010110011010100010111110011111100110000001211121212222122121212111212211212112111221112111122221221122122221211122111111111111111111111", "positions_angstrom": [[8.521, 4.74, 11.178], [4.35, 2.474, 10.08], [5.738, 10.232, 6.494], [5.226, 1.809, 12.521], [4.116, 4.16, 12.263], [4.206, 10.463, 10.773], [6.43, 6.566, 7.722], [0.95, 6.088, 12.062], [1.25, 0.537, 7.607], [0.655, 1.933, 5.487], [3.642, 8.702, 6.932], [6.142, 5.999, 9.244], [3.956, 3.124, 16.067], [5.265, 7.067, 10.164], [10.051, 1.3, 9.268], [5.266, 9.263, 12.652], [0.728, 7.141, 8.123], [1.402, 3.487, 12.572], [9.621, 7.134, 5.576], [8.644, 1.46, 8.461], [10.139, 5.967, 7.881], [3.02, 0.403, 5.814], [4.928, 3.011, 11.49], [7.752, 0.863, 12.546], [8.218, 8.718, 14.972], [9.039, 10.442, 12.762], [0.122, 8.679, 11.768], [0.769, 4.876, 13.142], [0.461, 9.756, 5.381], [7.887, 7.201, 14.659], [0.999, 1.764, 8.644], [4.916, 6.736, 11.737], [2.16, 6.698, 7.471], [0.958, 7.312, 9.713], [6.247, 3.742, 10.952], [4.944, 6.432, 7.008], [1.363, 0.512, 5.99], [7.906, 2.616, 9.352], [0.392, 2.144, 14.498], [7.773, 0.113, 8.235], [3.652, 1.084, 9.74], [8.379, 9.39, 6.065], [1.657, 4.799, 19.265], [7.14, 9.61, 7.122], [4.124, 10.233, 6.871], [3.674, 7.267, 7.643], [6.938, 0.212, 11.278], [10.28, 2.947, 6.471], [1.133, 7.509, 11.299], [0.055, 9.965, 12.739], [1.447, 2.002, 13.287], [7.774, 3.322, 10.804], [1.248, 5.355, 14.621], [0.056, 8.493, 7.528], [9.87, 8.713, 6.075], [5.648, 9.788, 11.139], [0.98, 0.74, 12.339], [2.589, 8.159, 11.641], [6.993, 0.744, 14.0], [3.862, 6.85, 14.062], [8.211, 2.313, 12.01], [9.252, 5.818, 6.524], [8.962, 2.128, 7.009], [6.022, 8.51, 10.256], [8.348, 5.172, 12.753], [9.746, 4.379, 5.88], [3.961, 7.389, 9.238], [6.796, 8.162, 7.785], [7.65, 5.815, 6.93], [4.055, 0.388, 8.365], [0.745, 3.134, 7.787], [2.101, 1.557, 9.777], [5.38, 7.323, 21.691], [3.599, 5.71, 18.023], [5.434, 1.237, 17.818], [8.712, 1.178, 17.908], [5.379, 3.439, 23.164], [4.663, 8.147, 15.548], [3.63, 4.735, 22.794], [4.64, 0.608, 14.013], [1.88, 3.44, 23.167], [7.131, 9.986, 22.792], [10.63, 0.956, 21.406], [7.13, 3.485, 21.21], [8.937, 10.129, 19.183], [5.382, 8.691, 23.162], [5.38, 0.632, 23.216], [3.496, 9.26, 14.243], [3.628, 3.484, 21.209], [10.606, 8.829, 19.064], [3.63, 9.986, 22.792], [1.436, 0.598, 16.364], [7.128, 4.735, 22.794], [8.519, 6.421, 17.762], [5.444, 2.284, 19.6], [4.637, 3.262, 17.565], [3.63, 0.957, 21.402], [9.683, 4.616, 13.473], [8.878, 7.322, 21.692], [10.633, 8.736, 21.206], [8.844, 2.393, 19.597], [7.212, 2.495, 17.618], [10.63, 9.983, 22.793], [2.054, 2.322, 19.469], [3.631, 6.208, 21.405], [6.277, 6.915, 14.914], [4.764, 1.712, 15.76], [1.879, 7.321, 21.69], [8.869, 6.258, 15.701], [2.923, 1.615, 13.82], [6.977, 4.633, 13.41], [8.88, 8.69, 23.163], [8.879, 0.632, 23.221], [7.005, 3.805, 19.142], [7.2, 7.873, 17.515], [5.449, 10.138, 19.24], [10.631, 3.483, 21.212], [5.1, 5.256, 13.536], [10.531, 3.623, 18.998], [3.549, 3.855, 19.178], [10.348, 3.903, 16.747], [5.381, 2.072, 21.692], [3.631, 8.735, 21.207], [1.88, 5.881, 23.217], [5.379, 5.881, 23.219], [7.117, 9.039, 19.058], [1.88, 2.072, 21.694], [8.881, 3.441, 23.167], [9.115, 0.521, 15.95], [5.28, 4.844, 19.744], [8.876, 5.881, 23.22], [7.128, 6.208, 21.404], [1.876, 7.595, 19.44], [7.133, 8.736, 21.206], [1.879, 8.69, 23.161], [7.132, 0.96, 21.404], [1.881, 0.631, 23.22], [3.624, 9.22, 19.055], [10.629, 4.735, 22.796], [1.642, 10.1, 19.176], [5.37, 7.614, 19.535], [0.187, 1.84, 17.905], [8.882, 2.073, 21.695], [10.628, 6.208, 21.406], [3.845, 8.238, 17.34], [10.54, 5.43, 15.854], [7.456, 10.205, 15.431], [0.783, 2.453, 16.134], [1.926, 6.246, 18.297], [3.563, 11.028, 17.986], [1.872, 1.033, 18.144], [0.425, 6.348, 17.369], [8.9, 4.83, 19.016], [6.731, 5.441, 17.854], [10.638, 10.064, 15.788], [4.39, 4.306, 15.108], [5.24, 6.159, 18.555], [8.931, 7.546, 19.473], [2.414, 3.007, 16.554], [7.096, 10.502, 17.362], [8.303, 6.776, 13.135], [3.853, 8.094, 12.792], [0.467, 9.413, 14.235], [5.666, 9.796, 15.482], [10.44, 8.934, 17.109]]}, "run_times": ["melt and quench of 2 cells with the learned potential PET-MAD, 64 runs (165 atoms): 2,256 to 6,742 s each on 4 vCPUs (AMD EPYC, Intel Xeon).", "r²SCAN relaxation, 128 runs (165 atoms): 96 to 715 s each on 16 vCPUs (AMD EPYC, Intel Xeon).", "HSE06 single point, 4 runs (165 atoms): 383 to 537 s each on 16 vCPUs (AMD EPYC)."]}